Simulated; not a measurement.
{"material": "amorphous SiO₂/largely crystalline HfO₂ with an oxide layer of Tm, at 10.9×10¹⁴ cations/cm²", "family": "thinner and thicker dipole layers between amorphous silica and largely crystalline hafnia", "design": {"dopant": "Tm", "codopant": null, "share": 50, "cations": 12}, "added_cations_1e14_per_cm2": {"Tm": 10.88}, "method": "Learned potentials made this structure. NEP89 quenched the two films, and PET-MAD relaxed them, and then, with every mass set to 25 u, melted the middle of the stack at 5000 K, held it at 3200 K for 4.5 ps, cooled it to 1400 K in 9 ps and then to 100 K, and relaxed it. r²SCAN in our DFT code at 500 eV (PAW, Γ point, dipole correction) then relaxed it for up to 12 steps, towards 0.12 eV/Å. Atoms tagged 0 stayed where the potentials put them, and those tagged 2 moved as one body. The undoped stacks' and crystalline oxides' values were calculated beforehand in our DFT code, with the same PAW files. A threshold shift is the vacuum step of a blank, which is the same stack with a layer of HfO₂, less this stack's. The learned potential is poor for open 4f shells, so it melted Lu in place of Tm, and only the DFT relaxation tells the two apart. There Tm is trivalent, with its 4f electrons held in the core, so their levels are left out of the gap. The blank's layer has as many cations as this one. What HSE06 adds to the blank is taken from a blank with eight. No cell was tested for whether bonds still join the silica to the hafnia.", "check_against_measurements": "At this dose the method failed its check. With La, Al and Y, mean shifts from the blank were 0.37 V off, where predicting no shift gives 0.29, though the three came out in the measured order. From the stack with no layer, which wasn't the check's zero, they were 0.20 V off. The measured values were interpolated or scaled from other doses, and the other elements and quantities are unchecked at this one. No measured shift was compared for Tm.", "limits": "There is no silicon channel, gate metal or fixed charge, and the layer was put at the interface by hand. The potentials have no explicit long-range electrostatics. PET-MAD's energies favour large dipoles more than r²SCAN's do, so it probably exaggerates differences between layers. The slab's free faces can set its gap. The melt's height is fixed by an assumed volume for each oxide, which the added thickness mostly repeats.", "note": "This is one small glass. Its step scatters from glass to glass by 0.6 to 1.2 V, depending on the layer, so only the mean of many is a prediction. A state's shares are as our DFT code divides it among the atoms, and another division would give other shares.", "caution": "Some of these results are doubtful; see the notes after them.", "zero_of_the_shifts": "The blank only adds HfO₂ to HfO₂, which should shift nothing, yet its vacuum step lies 0.41 ± 0.05 V from that of the stack with no layer, for an unknown cause. So the zero of these shifts is unsure by about that much, and those from the blank were mostly more negative than the measured ones. This layer's mean shift is negative from the blank and positive from the stack with no layer, so the calculation doesn't show which way it moves a threshold.", "threshold_shift_of_all_cells_V": {"mean": -0.392, "standard_error": 0.08, "cells": 128, "mean_from_the_stack_with_no_layer": 0.018}, "r2SCAN": {"vacuum_step_hafnia_less_silica_eV": -1.696, "slab_gap_eV": 4.088, "highest_filled_state_shares": {"Si": 0.0, "O": 0.95, "Hf": 0.04, "Tm": 0.0}, "lowest_empty_state_shares": {"Si": 0.02, "O": 0.53, "Hf": 0.03, "Tm": 0.41}, "threshold_shift_V": -0.866, "largest_force_left_eV_per_angstrom": 0.116, "dopants": {"Tm": {"effective_coordination_number": 5.27, "oxygen_bond_angstrom": 2.215, "share_of_its_oxygens_on_Si": 0.58, "share_of_its_oxygens_on_Hf": 0.44}}, "Si_O_Si_bridges": 36, "oxygens_on_one_Si": 24, "O_O_bonds": 0}, "structure_from_the_learned_potentials": {"cell_angstrom": [10.5, 10.5, 30.0], "elements": "Si O O O O O Si Si Si O O Si O O O O Si O Si O O Si Si O O O Si O O Si O O Si Si O Si O Si O O Si Si Si O O O O O Si O O O O O O O O O Si O O O Si O Si O Si O O O Si O Hf Hf Hf O O O O O O O O O O O O Hf Hf Hf O O Hf Hf Hf O Hf Hf O Hf Hf O O O O O Hf O O O Hf Hf O Hf O O O Hf O Hf O O O O O O O O Hf O O O O O O Hf Hf Hf O Hf O O O O Tm O O Tm Tm O O Tm O O Tm O Tm O O O O O O O O Tm O Tm Tm Tm O Tm Tm O", "tags": "111000101110100101011000000101000111100011001001010100101011011010010101222211222112211111121122212121211122111121112212211112222212212122211122111111111111111111111111111111", "positions_angstrom": [[1.128, 6.494, 12.409], [8.911, 5.121, 9.645], [7.046, 1.554, 9.667], [1.648, 9.165, 5.429], [3.771, 7.743, 5.051], [7.476, 1.032, 5.692], [10.133, 8.633, 13.412], [8.667, 5.42, 8.105], [7.846, 8.776, 17.782], [8.722, 1.304, 11.889], [8.269, 9.682, 9.181], [5.131, 8.196, 5.838], [0.365, 9.879, 12.592], [7.151, 5.95, 7.985], [3.136, 3.356, 6.994], [4.646, 1.393, 10.833], [9.757, 3.975, 6.082], [6.007, 0.278, 12.903], [4.71, 3.02, 6.966], [3.948, 9.429, 11.807], [1.963, 4.158, 9.257], [0.182, 9.459, 6.045], [2.316, 7.725, 5.747], [6.136, 0.165, 7.714], [9.752, 8.157, 5.707], [8.655, 4.036, 7.271], [6.038, 0.501, 6.154], [2.379, 7.597, 12.264], [9.465, 2.635, 5.277], [1.304, 4.023, 10.733], [4.958, 1.707, 6.028], [1.26, 6.576, 5.328], [10.224, 6.617, 5.892], [5.178, 0.012, 11.518], [8.038, 3.978, 12.804], [5.634, 2.413, 9.979], [9.399, 8.329, 17.667], [5.891, 5.716, 6.996], [1.317, 1.88, 8.296], [0.708, 3.971, 6.8], [6.914, 10.486, 9.111], [9.229, 1.073, 15.656], [0.189, 0.71, 8.454], [9.818, 6.382, 7.464], [4.86, 6.822, 11.938], [0.458, 9.828, 7.621], [9.933, 0.17, 5.329], [7.78, 0.538, 15.139], [9.016, 1.282, 6.045], [10.451, 3.167, 10.884], [6.062, 6.858, 5.822], [0.119, 0.423, 10.046], [9.345, 1.273, 7.666], [4.539, 5.926, 7.888], [3.584, 7.65, 9.752], [2.402, 7.455, 7.357], [6.155, 3.589, 10.885], [9.585, 5.311, 5.154], [7.786, 4.937, 14.103], [10.274, 7.37, 12.36], [4.741, 8.423, 7.409], [2.164, 3.24, 11.883], [5.132, 6.546, 13.571], [5.104, 2.772, 8.51], [3.748, 7.825, 11.343], [5.697, 9.625, 5.331], [1.774, 3.389, 7.865], [1.308, 5.578, 13.734], [5.662, 4.224, 6.396], [0.619, 8.388, 14.648], [3.788, 7.325, 8.164], [6.04, 9.772, 10.344], [4.395, 4.682, 24.509], [7.895, 9.935, 24.527], [6.145, 2.018, 23.413], [7.895, 0.903, 23.135], [6.233, 4.91, 17.802], [4.368, 7.398, 19.384], [6.147, 8.64, 24.897], [4.396, 3.429, 22.924], [7.899, 8.684, 22.942], [9.078, 2.048, 16.94], [7.724, 10.247, 18.536], [6.143, 5.829, 24.942], [6.142, 0.584, 24.949], [6.714, 6.159, 13.822], [9.577, 10.089, 20.61], [2.552, 6.228, 19.811], [6.055, 6.132, 19.449], [4.46, 8.937, 20.732], [4.468, 10.326, 19.148], [4.395, 0.902, 23.127], [7.657, 3.542, 17.278], [0.984, 3.497, 20.812], [4.395, 9.936, 24.524], [0.895, 0.903, 23.128], [0.895, 4.684, 24.515], [7.796, 3.628, 20.848], [4.398, 8.682, 22.941], [0.219, 5.128, 15.702], [7.894, 4.682, 24.513], [4.445, 2.337, 19.409], [2.645, 0.586, 24.945], [6.202, 7.508, 21.276], [9.353, 4.757, 17.192], [2.619, 7.531, 21.325], [2.647, 7.272, 23.422], [9.642, 3.39, 24.888], [6.185, 2.244, 21.219], [2.629, 10.003, 20.875], [4.298, 3.669, 20.899], [0.853, 8.951, 20.685], [9.648, 8.642, 24.898], [7.936, 8.797, 20.853], [9.626, 2.732, 21.266], [6.303, 10.054, 20.835], [7.896, 6.158, 23.129], [9.644, 2.021, 23.417], [5.973, 4.798, 20.941], [9.647, 7.273, 23.423], [2.647, 5.831, 24.942], [2.648, 4.797, 21.275], [9.635, 7.573, 21.186], [3.989, 4.884, 19.112], [1.157, 7.645, 19.167], [2.646, 3.39, 24.88], [0.891, 3.43, 22.931], [9.646, 0.585, 24.949], [2.645, 2.019, 23.411], [7.895, 3.43, 22.927], [6.105, 2.15, 17.429], [9.645, 5.83, 24.943], [0.897, 6.155, 23.128], [9.81, 1.876, 14.341], [0.896, 8.681, 22.941], [6.133, 1.06, 19.366], [0.895, 9.937, 24.523], [6.146, 7.273, 23.421], [6.144, 3.388, 24.882], [2.664, 0.979, 19.35], [7.408, 7.739, 19.026], [7.895, 2.436, 19.222], [4.397, 6.155, 23.124], [2.645, 8.643, 24.895], [2.728, 3.968, 13.769], [1.214, 5.594, 11.105], [1.095, 10.198, 18.784], [7.536, 1.937, 13.496], [2.51, 9.463, 13.883], [2.495, 9.816, 15.901], [8.156, 5.254, 19.759], [0.483, 1.578, 12.38], [0.937, 2.221, 19.282], [2.968, 1.831, 17.433], [9.787, 6.312, 18.715], [10.37, 0.097, 16.261], [6.763, 9.142, 14.513], [6.982, 8.593, 16.48], [2.202, 1.152, 13.797], [1.61, 3.605, 15.531], [4.254, 5.304, 14.092], [9.145, 5.633, 14.585], [2.647, 2.219, 21.214], [0.896, 6.511, 16.83], [4.89, 8.043, 14.187], [4.422, 3.383, 17.581], [7.304, 3.762, 15.198], [9.103, 9.909, 11.066], [8.316, 3.482, 10.721], [1.692, 1.337, 15.872], [8.554, 8.951, 13.345], [0.942, 8.71, 16.952], [9.718, 0.972, 18.896], [0.793, 5.079, 19.6]]}, "structure_after_r2SCAN": {"cell_angstrom": [10.5, 10.5, 30.0], "elements": "Si O O O O O Si Si Si O O Si O O O O Si O Si O O Si Si O O O Si O O Si O O Si Si O Si O Si O O Si Si Si O O O O O Si O O O O O O O O O Si O O O Si O Si O Si O O O Si O Hf Hf Hf O O O O O O O O O O O O Hf Hf Hf O O Hf Hf Hf O Hf Hf O Hf Hf O O O O O Hf O O O Hf Hf O Hf O O O Hf O Hf O O O O O O O O Hf O O O O O O Hf Hf Hf O Hf O O O O Tm O O Tm Tm O O Tm O O Tm O Tm O O O O O O O O Tm O Tm Tm Tm O Tm Tm O", "tags": "111000101110100101011000000101000111100011001001010100101011011010010101222211222112211111121122212121211122111121112212211112222212212122211122111111111111111111111111111111", "positions_angstrom": [[1.183, 6.55, 12.332], [8.92, 5.157, 9.64], [7.076, 1.565, 9.604], [1.648, 9.165, 5.429], [3.771, 7.743, 5.051], [7.476, 1.032, 5.692], [10.21, 8.699, 13.358], [8.667, 5.42, 8.105], [7.997, 8.973, 17.59], [8.748, 1.355, 11.82], [8.341, 9.702, 9.087], [5.131, 8.196, 5.838], [0.453, 9.951, 12.555], [7.151, 5.95, 7.985], [3.136, 3.356, 6.994], [4.644, 1.303, 10.717], [9.757, 3.975, 6.082], [6.015, 0.351, 12.87], [4.71, 3.02, 6.966], [4.044, 9.416, 11.762], [1.998, 4.235, 9.193], [0.182, 9.459, 6.045], [2.316, 7.725, 5.747], [6.136, 0.165, 7.714], [9.752, 8.157, 5.707], [8.655, 4.036, 7.271], [6.038, 0.501, 6.154], [2.436, 7.641, 12.215], [9.465, 2.635, 5.277], [1.314, 4.115, 10.647], [4.958, 1.707, 6.028], [1.26, 6.576, 5.328], [10.224, 6.617, 5.892], [5.254, 0.004, 11.473], [8.203, 4.054, 12.66], [5.642, 2.376, 9.962], [9.536, 8.5, 17.437], [5.891, 5.716, 6.996], [1.317, 1.88, 8.296], [0.708, 3.971, 6.8], [6.979, 10.491, 9.063], [9.334, 1.216, 15.504], [0.189, 0.71, 8.454], [9.818, 6.382, 7.464], [4.906, 6.783, 11.876], [0.458, 9.828, 7.621], [9.933, 0.17, 5.329], [7.897, 0.648, 15.0], [9.016, 1.282, 6.045], [10.49, 3.212, 10.744], [6.062, 6.858, 5.822], [0.134, 0.441, 10.047], [9.345, 1.273, 7.666], [4.539, 5.926, 7.888], [3.596, 7.666, 9.74], [2.402, 7.455, 7.357], [6.162, 3.461, 10.984], [9.585, 5.311, 5.154], [7.971, 5.037, 13.938], [10.347, 7.445, 12.307], [4.741, 8.423, 7.409], [2.197, 3.339, 11.765], [5.26, 6.541, 13.499], [5.104, 2.772, 8.51], [3.812, 7.817, 11.319], [5.697, 9.625, 5.331], [1.774, 3.389, 7.865], [1.452, 5.616, 13.622], [5.662, 4.224, 6.396], [0.683, 8.467, 14.597], [3.788, 7.325, 8.164], [6.219, 9.773, 10.38], [4.561, 4.974, 24.28], [8.061, 10.227, 24.298], [6.311, 2.31, 23.183], [8.061, 1.195, 22.906], [6.372, 5.14, 17.582], [4.537, 7.628, 19.181], [6.313, 8.932, 24.667], [4.562, 3.721, 22.695], [8.065, 8.976, 22.712], [9.201, 2.268, 16.725], [7.892, 10.461, 18.291], [6.309, 6.121, 24.712], [6.308, 0.876, 24.719], [6.868, 6.226, 13.657], [9.744, 10.335, 20.376], [2.704, 6.466, 19.596], [6.214, 6.368, 19.215], [4.642, 9.179, 20.508], [4.642, 10.555, 18.932], [4.561, 1.194, 22.898], [7.812, 3.775, 17.106], [1.145, 3.734, 20.578], [4.56, 10.228, 24.295], [1.061, 1.195, 22.898], [1.061, 4.976, 24.285], [7.943, 3.855, 20.625], [4.563, 8.974, 22.711], [0.411, 5.281, 15.588], [8.06, 4.974, 24.283], [4.606, 2.584, 19.17], [2.811, 0.878, 24.716], [6.36, 7.781, 21.065], [9.507, 4.961, 17.042], [2.781, 7.793, 21.097], [2.813, 7.564, 23.192], [9.808, 3.682, 24.658], [6.335, 2.508, 20.991], [2.81, 10.259, 20.668], [4.454, 3.922, 20.656], [1.028, 9.21, 20.474], [9.814, 8.934, 24.668], [8.104, 9.065, 20.637], [9.79, 2.976, 21.032], [6.484, 10.319, 20.603], [8.062, 6.45, 22.9], [9.81, 2.313, 23.187], [6.118, 5.052, 20.705], [9.812, 7.565, 23.193], [2.813, 6.123, 24.713], [2.815, 5.058, 21.06], [9.803, 7.826, 20.963], [4.108, 5.109, 18.868], [1.304, 7.888, 18.969], [2.812, 3.682, 24.65], [1.056, 3.722, 22.701], [9.812, 0.877, 24.72], [2.811, 2.311, 23.181], [8.06, 3.722, 22.698], [6.242, 2.378, 17.21], [9.811, 6.122, 24.713], [1.063, 6.447, 22.899], [9.954, 1.966, 14.189], [1.061, 8.973, 22.711], [6.285, 1.31, 19.121], [1.061, 10.229, 24.294], [6.312, 7.565, 23.191], [6.31, 3.68, 24.652], [2.849, 1.214, 19.145], [7.588, 7.96, 18.853], [8.051, 2.657, 19.001], [4.562, 6.447, 22.894], [2.811, 8.935, 24.665], [2.863, 3.948, 13.653], [1.188, 5.681, 11.007], [1.273, 10.432, 18.586], [7.556, 2.061, 13.388], [2.53, 9.613, 13.72], [2.599, 9.98, 15.715], [8.292, 5.465, 19.529], [0.53, 1.646, 12.225], [1.121, 2.471, 19.034], [3.176, 1.968, 17.214], [9.925, 6.542, 18.549], [10.456, 0.268, 16.194], [6.82, 9.225, 14.384], [7.076, 8.71, 16.344], [2.309, 1.34, 13.662], [1.777, 3.746, 15.466], [4.436, 5.264, 14.048], [9.322, 5.73, 14.431], [2.815, 2.477, 20.989], [1.111, 6.648, 16.716], [5.004, 8.028, 14.112], [4.541, 3.622, 17.308], [7.444, 3.89, 15.032], [9.082, 9.904, 11.037], [8.349, 3.442, 10.608], [1.782, 1.494, 15.754], [8.633, 9.03, 13.242], [1.1, 8.865, 16.826], [9.896, 1.193, 18.646], [0.938, 5.326, 19.42]]}, "notes_on_the_results": {"known_limit": "Where our DFT code holds a lanthanide's 4f shell in the core, it uses pslibrary's PAW files with an added f projector. That projector was set by agreement with VASP, so a repeat in VASP isn't wholly independent. "}, "run_times": ["melt and quench of 2 cells with the learned potential PET-MAD, 64 runs (174 atoms): 3,238 to 5,021 s each on 4 vCPUs (AMD EPYC).", "r²SCAN relaxation in our DFT code, 128 runs (174 atoms): 156 to 1,093 s each on 16 vCPUs (AMD EPYC, Intel Xeon).", "HSE06 single point in our DFT code, 4 runs (174 atoms): 609 to 1,750 s each on 16 vCPUs (AMD EPYC, Intel Xeon)."]}